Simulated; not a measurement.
{"formula": "MgTi2O5", "space_group": "Cmcm", "property": "dielectric response", "method": {"name": "r²SCAN perturbation theory, at 0 K", "program": "dft", "known_error": "In our tests against measurements, in r²SCAN, electronic permittivities under 5, in transition metals' compounds, were typically 10% off (4 crystals), and static ones from 20 to 40 were 16% off (20, mostly measured at room temperature)."}, "notes": ["The indices and the reflectance, at normal incidence, hold well below the gap and above the vibrations, and the polarisability is by Clausius and Mossotti's relation. A single permittivity is a mean over directions, and the single index and the reflectance follow from the mean electronic permittivity. The principal indices are listed lowest first, and the birefringence is their spread.", "Tensors have x along a and y in the plane of a and b, and a Born tensor is that of the atom at its site's listed position, with a row for each direction of the field. An element's sites are numbered in the structure's order.", "The listed frequencies are harmonic, at Γ and transverse, with each degenerate set given once. Stability away from Γ wasn't calculated.", "The remaining notes are on the crystal's structure and ground state.", "In a wide-gap oxide of Ti, V, Nb, Ta, Mo or W, the gap in r²SCAN is typically 0 to 15% below the measured edge of absorption, by our tests."], "structure": {"cell": {"a": 3.728, "b": 9.724, "c": 10.015}, "sites": [["Mg", "4c", 0, 0.196, 0.25], ["Ti", "8f", 0, 0.1328, 0.5672], ["O", "4c", 0, 0.7833, 0.25], ["O", "8f", 0, 0.0465, 0.113], ["O", "8f", 0, 0.3137, 0.0623]], "relaxed_in": "r²SCAN", "starting_structure": "a calculated one from the Materials Project"}, "values": {"static_permittivity": 23.4, "electronic_permittivity": 4.7, "ionic_permittivity": 18.7, "refractive_index": 2.17, "principal_refractive_indices": [2.094, 2.177, 2.23], "birefringence": 0.135, "reflectance_below_the_gap": 0.136, "electronic_polarisability_Å3_per_formula_unit": 12.0, "static_permittivity_tensor": [[23.5, 0, 0], [0, 19.3, 0], [0, 0, 27.3]], "electronic_permittivity_tensor": [[4.97, 0, 0], [0, 4.74, 0], [0, 0, 4.39]], "born_charges_e": [{"site": "Mg", "mean": 2.22, "tensor": [[1.79, 0, 0], [0, 2.41, 0], [0, 0, 2.44]]}, {"site": "Ti", "mean": 5.25, "tensor": [[5.88, 0, 0], [0, 5.34, 0.43], [0, 1.03, 4.53]]}, {"site": "O1", "mean": -2.62, "tensor": [[-1.89, 0, 0], [0, -1.69, 0], [0, 0, -4.28]]}, {"site": "O2", "mean": -2.2, "tensor": [[-0.97, 0, 0], [0, -3.54, 0.3], [0, 0.37, -2.09]]}, {"site": "O3", "mean": -2.85, "tensor": [[-4.86, 0, 0], [0, -2.17, -0.45], [0, -0.24, -1.52]]}], "infrared_active_frequencies_cm-1": [124, 214, 242, 253, 274, 293, 294, 335, 374, 381, 421, 448, 466, 555, 578, 641, 736, 766], "permittivity_that_each_adds": [0.24, 0.19, 6.29, 1.32, 0.42, 0.99, 2.98, 0.56, 0.0, 0.19, 3.63, 0.55, 0.64, 0.23, 0.0, 0.06, 0.05, 0.33], "other_optical_frequencies_cm-1": [120, 155, 155, 200, 204, 205, 206, 255, 270, 283, 285, 299, 331, 374, 397, 431, 462, 463, 485, 493, 497, 528, 605, 628, 652, 780, 790], "highest_polar_longitudinal_frequency_cm-1": 904}, "measured": ["The measured highest Raman-active phonon that isn't an LO mode is 784 cm⁻¹, at room temperature, by Raman spectroscopy, on a powder (He et al., 2016).", "The measured static permittivity is 17.4, on a polycrystal (Shin et al., Materials Research Bulletin, 2006).", "A measured frequency includes anharmonicity, which a harmonic one leaves out, and a mode that the measurement doesn't see can lie higher.", "A static permittivity can change greatly with temperature where a phonon is soft.", "Measured: refractive index 2.19 (at 589 nm, middle principal value).", "Measured: refractive index 2.23 (at 589 nm, greatest principal value).", "Measured: static permittivity 16 (pseudobrookite type, ceramic, 293 K, at 1 MHz)."], "ground_state": {"method": "r²SCAN", "program": "dft", "energy_above_hull_meV_per_atom": 0, "magnetic_order": "none"}, "notes_on_the_results": {"notes": ["Of the 18.7 that the ions add to the mean permittivity, 6.29 comes from the vibration at 242 cm⁻¹ (kinetic energy 63% O and 35% Ti), 3.63 from that at 421 cm⁻¹ (68% O and 25% Mg) and 2.98 from that at 294 cm⁻¹ (78% O, 12% Mg and 10% Ti). The lowest vibration that adds 0.1 or more is at 124 cm⁻¹ (62% Ti and 37% O), and adds 0.24. The polar vibrations' mean frequency, weighted by what each adds and taken over inverse squares, is 283 cm⁻¹.", "The lowest optical vibration's kinetic energy is 68% Ti and 32% O, and the highest one's 90% O.", "The structure's symmetry forbids piezoelectricity."]}, "run_times": {"this_property": ["r²SCAN DFPT Γ-point phonons, permittivity and Born charges with their ground state (16 atoms, 48 k-points, 256-point k-mesh for the field's response in a reduced basis): 6.8 min on 16 vCPUs (AMD EPYC)."]}}